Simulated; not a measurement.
{"formula": "CaWO4", "space_group": "Cmc2_1", "property": "band gap under pressure", "method": {"name": "r²SCAN, from cells of slightly less and more volume with the shape and atoms relaxed, at 0 K", "program": "our DFT code", "known_error": "In our tests of r²SCAN on nine mostly stiff crystals without moments, the gap's dE/d ln V was on average 1.0 eV from the measured one and its dE/dP 7 meV per GPa, though a soft crystal's error per GPa can be many times that."}, "notes": ["The slopes leave out spin–orbit coupling, which can change them.", "The remaining notes are on the crystal's structure and ground state.", "The gap in r²SCAN is typically 20 to 30% too narrow, by our tests."], "caution": "Some of these results are doubtful; see the notes after them.", "values": {"gap_slope_with_pressure_meV_per_GPa": 20.6, "gap_slope_with_log_volume_eV": -1.87, "least_direct_gap_slope_with_log_volume_eV": null, "hydrostatic_bulk_modulus_GPa": 90.7}, "measured": ["Measured on CaWO4 (I41/a): bulk modulus 78 GPa.", "Measured on CaWO4 (scheelite, I41/a): pressure slope of the gap -2.1 meV/GPa (direct gap)."], "structure": {"cell": {"a": 3.822, "b": 14.762, "c": 5.465}, "sites": [["Ca", "4a", 0, 0.1806, 0], ["W", "4a", 0, 0.4105, 0.0505], ["O", "4a", 0, 0.0865, 0.5879], ["O", "4a", 0, 0.3059, 0.2566], ["O", "4a", 0, 0.3418, 0.7792], ["O", "4a", 0, 0.4785, 0.389]], "relaxed_in": "r²SCAN", "starting_structure": "a calculated one from the Alexandria database"}, "ground_state": {"method": "r²SCAN", "program": "our DFT code", "energy_above_hull_meV_per_atom": 102, "band_gap_eV": 2.71, "band_gap_with_spin_orbit_eV": 2.67, "magnetic_order": "none"}, "repeats": [{"of": "a calculation under pressure", "report": ["Where the record gives no value, any figure that this repeat has for it isn't a value either.", "This is VASP's calculation of the response to pressure, in r²SCAN, after the crystal was relaxed again.", "Under pressure: with 2% less and more volume (steps of 0.02 in ln V), and the shape and atoms relaxed, the pressure changes by +1.89 and −1.75 GPa, which is a bulk modulus of 90.9 GPa.", "The r²SCAN gap changes by +36 meV when squeezed and by −41 meV when stretched, so dE/d ln V is −1.94 eV and dE/dP is 21.4 meV per GPa.", "The least direct gap changes by +22 meV when squeezed and by −39 meV when stretched. Those make no single slope. The squeezed side alone gives a dE/d ln V of −1.11 eV and the stretched side −1.94, and neither counts as a result.", "To allow for noise, this repeat takes a kink 1.5 times as large as a first run would. It may leave a strained cell's shape less fully relaxed, and doesn't refine its search for the band edges."], "run_times": {"this_calculation": ["The learned potential PET-OMat, finite-difference Hessian to precondition DFT's relaxation, 4 runs (12 atoms): 10 to 14 s each on 4 vCPUs (Intel Xeon), summing to 51 s."]}}], "notes_on_the_results": {"notes": ["With 2% less and more volume (steps of 0.02 in ln V), and the shape and atoms relaxed, the pressure changes by +1.89 and −1.74 GPa, which is a bulk modulus of 90.7 GPa. Each 1% of volume changes a by 0.09%, b by 0.70% and c by 0.22%.", "The r²SCAN gap changes by +36 meV when squeezed and by −39 meV when stretched, so dE/d ln V is −1.87 eV and dE/dP is 20.6 meV per GPa.", "The least direct gap changes by +19 meV when squeezed and by −33 meV when stretched. Those make no single slope. The squeezed side alone gives a dE/d ln V of −0.97 eV and the stretched side −1.63, and neither counts as a result.", "A small strain leads to a lower energy, so the structure may be unstable, and these results are for it with its symmetry kept.", "The remaining notes are on the crystal's structure and ground state.", "The crystal lies 102 meV per atom above another structure of this formula, a measured one (COD 9009627) in space group I4_1/a."]}, "run_times": {"this_property": ["Our DFT code, r²SCAN relaxation in a fixed cell, 8 runs (12 atoms, 288 k-points): from 9 s (1 step) to 20 s (7 steps) on 16 vCPUs (AMD EPYC), summing to 2.2 min.", "Our DFT code, r²SCAN single point with band energies, 3 runs (12 atoms, bands at 54 k-points): from 16 s to 19 s (both of those: 60 k-points) on 4 vCPUs, summing to 52 s.", "Together these used 38 vCPU-minutes."]}}